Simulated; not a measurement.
{"formula": "TlMnIn2O6", "space_group": "P1", "property": "effective masses", "method": {"name": "r²SCAN+U without spin–orbit coupling or phonons, as the bare bands' conductivity masses, averaged over each edge's carriers at 300 K", "program": "The DFT code and BoltzTraP2 26.3.1"}, "notes": ["A carrier's mass is the harmonic mean over directions.", "The distance to the next band is the least at one k-point, among the states within 0.1 eV of the edge.", "The moments are held in their order, which a real crystal may have lost at 300 K. Another order, even of nearly the same energy, can halve or double a heavy mass.", "These masses can depend strongly on the U, and with the same U two codes differed by a quarter in one of our tests. Real carriers in such a crystal may hop as small polarons, which are left out.", "The remaining notes are on the crystal's structure and ground state.", "In our tests on oxides, the gap in r²SCAN with a U missed measured ones by 0.5 eV on average, and was about as often too wide as too narrow.", "r²SCAN+U can choose the wrong magnetic order, or give one to a crystal that really has none."], "caution": "Some of these results are doubtful; see the notes after them.", "structure": {"cell": {"a": 5.431, "b": 5.438, "c": 5.714, "alpha": 61.94, "beta": 63.63, "gamma": 61.63}, "sites": [["Tl", "1a", 0, 0, 0], ["Mn", "1a", 0.4813, 0.481, 0.5485], ["In", "1a", 0.2786, 0.2683, 0.1794], ["In", "1a", 0.7839, 0.7836, 0.6481], ["O", "1a", 0.0778, 0.6625, 0.8617], ["O", "1a", 0.2121, 0.5647, 0.3632], ["O", "1a", 0.4069, 0.1079, 0.8185], ["O", "1a", 0.5665, 0.8497, 0.3615], ["O", "1a", 0.6592, 0.4031, 0.827], ["O", "1a", 0.8831, 0.1789, 0.3385]], "relaxed_in": "r²SCAN+U (U = 1.7 eV on Mn)", "starting_structure": "a calculated one from the Alexandria database"}, "values": {"electron_mass_mₑ": 0.25, "electron_masses_by_direction_mₑ": {"at 8° from [111]": 0.24, "across that direction": 0.26}, "electron_density_of_states_mass_mₑ": 0.25, "effective_density_of_conduction_states_at_300_K_per_cm3": 3.1e+18, "distance_to_the_next_conduction_band_of_its_spin_eV": 0.94, "hole_mass_mₑ": 3.9, "hole_masses_by_direction_mₑ": {"at 25° from [1−1−1]": 2.0, "at 10° from the normal to the ac plane": 7.3, "at 5° from a": 8.2}, "hole_density_of_states_mass_mₑ": 4.9, "effective_density_of_valence_states_at_300_K_per_cm3": 2.8e+20, "distance_to_the_next_valence_band_of_its_spin_eV": 0.93}, "ground_state": {"method": "r²SCAN+U", "program": "dft", "energy_above_hull_meV_per_atom": 69, "magnetic_order": "antiferromagnetic"}, "notes_on_the_results": {"notes": ["The gap of these bands, 0.56 eV, is well under HSE06's, 1.58, but HSE06 can overstate the gaps of such compounds, so either may be the nearer.", "The real crystal may be a metal, without these band edges.", "The magnetic cell is twice as large as the crystal's primitive cell. That folds the bands, so the next band can be the same one, brought from another wavevector."], "on_the_method": {"known_error": "We have no test on magnets or on bands as narrow as its holes', whose masses depend strongly on the functional and the U, and whose real carriers often hop as small polarons."}}, "run_times": {"this_property": ["r²SCAN+U single point with band energies, 6 runs (20 atoms, 196 k-points, spin-polarised): from 40 s (bands at 1 k-point) to 2.4 min (bands at 320 k-points) on 16 vCPUs (Intel Xeon), summing to 9.8 min.", "BoltzTraP2, band interpolation and Boltzmann transport (20 atoms, 4 bands, 606 irreducible k-points): 10 s on 4 vCPUs (AMD EPYC).", "Together these used 2.6 vCPU-hours."]}}